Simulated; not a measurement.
{"formula": "ZrNi6Sn", "space_group": "P4/mmm", "property": "Mössbauer parameters", "of": {"nucleus": "119Sn"}, "method": {"name": "r²SCAN", "program": "dft", "known_error": "In our tests its isomer shifts missed 27 measured ones by 0.12 mm/s on average, and its splittings were typically a quarter off, and too large for tin(II)."}, "notes": ["The parameters are for atoms at rest. Velocities are for the γ ray of 23.87 keV. The splitting has the sign of eQVzz, for the excited level's tabulated quadrupole moment Q of −132 mb (Stone, IAEA, INDC(NDS)-0833, 2021).", "The isomer shift is against CaSnO₃ or SnO₂, from the density at the nucleus by a straight line that is fitted to the measured shifts of 27 sites. How well it ranks similar crystals hasn't been tested.", "Spin–orbit coupling is left out, which can move the gradients at and beside Sn. In our tests it moved some heavy elements' by next to nothing, and Bi's in Bi₂Se₃ by over half."], "values": {"sites": {"Sn": {"isomer_shift_mm_per_s": 1.37, "quadrupole_splitting_mm_per_s": -0.03, "Vzz_1e21_V_per_m2": 0.35, "asymmetry": 0, "Vzz_axis": "along c"}}}, "structure": {"cell": {"a": 3.714, "c": 7.35}, "sites": [["Zr", "1a", 0, 0, 0], ["Ni", "1c", 0.5, 0.5, 0], ["Ni", "1d", 0.5, 0.5, 0.5], ["Ni", "4i", 0, 0.5, 0.2514], ["Sn", "1b", 0, 0, 0.5]], "relaxed_in": "r²SCAN", "starting_structure": "a guess, made by putting other elements into a known structure and scaling its cell"}, "ground_state": {"method": "r²SCAN", "program": "dft", "energy_above_hull_meV_per_atom": 18, "magnetic_order": "none"}, "notes_on_the_results": {"notes": ["By Löwdin's projections, Sn's valence shell holds 1.46 s and 3.10 p electrons, of which the p orbital along the axis of Vzz holds 1.04 electrons, and the two across it 1.03 each on average. These counts move charge from anions to cations, so they compare only between sites with like neighbours, and to about 0.03 electron. In our tests an imbalance of under 0.2 electron followed the gradient poorly. In a few test crystals an s electron was worth about +3.6 mm/s of shift, and a p electron −0.4."]}, "run_times": {"this_property": ["r²SCAN single point with electric field gradients (8 atoms, 3,872 k-points): 12 s on 16 vCPUs (AMD EPYC).", "r²SCAN single point with electric field gradients (8 atoms, 1,728 k-points): 43 s on 4 vCPUs (Intel Xeon).", "r²SCAN single point (8 atoms, 968 k-points): 32 s on 4 vCPUs (Intel Xeon).", "Together these used 8.2 vCPU-minutes."]}}